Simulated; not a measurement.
{"formula": "Cs4CuSb2Cl12", "space_group": "C2/m", "property": "electric field gradients and quadrupole couplings", "method": {"name": "r²SCAN+U+rVV10 (U = 3 eV on Cu)", "program": "dft", "known_error": "In our tests on 74 crystals, none a known magnet or with a U, 83 quadrupole couplings lay typically 10% from the measured ones, but small ones can be far off, and in four salts with nearly degenerate d orbitals Fe's Mössbauer splittings were mostly 1.6 to 3 times too large."}, "notes": ["The gradients are for atoms at rest. Vzz is the tensor's principal value of largest size. A coupling is the size of eQVzz/h, for the isotope's tabulated quadrupole moment Q (Stone, IAEA, INDC(NDS)-0833, 2021). A site's number counts its element's sites in the structure's order.", "Spin–orbit coupling is left out, which can move the gradients at and beside Sb. In our tests it moved some heavy elements' by next to nothing, and Bi's in Bi₂Se₃ by over half.", "The gradients are those of the magnetic state, whose order, uneven filling of the orbitals or slight distortion can give a site a gradient or an asymmetry that the structure's symmetry forbids. Where it makes a site's atoms differ, the largest is given. An NQR line leaves out the hyperfine field of that order, which would split it.", "The remaining notes are on the crystal's structure and ground state.", "In our tests on five chlorides and bromides, the gap in r²SCAN with a U was up to 1.5 eV too narrow.", "r²SCAN+U+rVV10 can choose the wrong magnetic order, or give one to a crystal that really has none."], "caution": "Some of these results are doubtful; see the notes after them.", "values": {"sites": {"Cs1": {"Vzz_1e21_V_per_m2": -1.29, "asymmetry": 0.84, "isotope": "133Cs", "quadrupole_coupling_size_MHz": 0.107, "highest_NQR_line_MHz": 0.021}, "Cs2": {"Vzz_1e21_V_per_m2": -0.7, "asymmetry": 0.8, "isotope": "133Cs", "quadrupole_coupling_size_MHz": 0.058, "highest_NQR_line_MHz": 0.012}, "Cu": {"Vzz_1e21_V_per_m2": -9.45, "asymmetry": 0.01, "Vzz_axis": "at 90° to its shortest bond (to Cl)", "isotope": "63Cu", "quadrupole_coupling_size_MHz": 50.3, "highest_NQR_line_MHz": 25.1}, "Sb": {"Vzz_1e21_V_per_m2": -7.44, "asymmetry": 0.4, "isotope": "121Sb", "quadrupole_coupling_size_MHz": 97.6, "highest_NQR_line_MHz": 28.4}, "Cl1": {"Vzz_1e21_V_per_m2": 11.4, "asymmetry": 0.02, "isotope": "35Cl", "quadrupole_coupling_size_MHz": 22.5, "highest_NQR_line_MHz": 11.2}, "Cl2": {"Vzz_1e21_V_per_m2": 11.8, "asymmetry": 0.03, "isotope": "35Cl", "quadrupole_coupling_size_MHz": 23.4, "highest_NQR_line_MHz": 11.7}, "Cl3": {"Vzz_1e21_V_per_m2": 15.9, "asymmetry": 0.1, "isotope": "35Cl", "quadrupole_coupling_size_MHz": 31.5, "highest_NQR_line_MHz": 15.8}, "Cl4": {"Vzz_1e21_V_per_m2": 16.2, "asymmetry": 0.03, "isotope": "35Cl", "quadrupole_coupling_size_MHz": 32.1, "highest_NQR_line_MHz": 16.0}}}, "structure": {"cell": {"a": 12.931, "b": 7.276, "c": 12.915, "beta": 111.75}, "sites": [["Cs", "4i", 0.1233, 0, 0.3725], ["Cs", "4i", 0.3742, 0, 0.1229], ["Cu", "2a", 0, 0, 0], ["Sb", "4i", 0.2508, 0, 0.7446], ["Cl", "4i", 0.1269, 0, 0.8692], ["Cl", "4i", 0.3703, 0, 0.6242], ["Cl", "8j", 0.1131, 0.2263, 0.1133], ["Cl", "8j", 0.1302, 0.2423, 0.6273]], "relaxed_in": "r²SCAN+U+rVV10 (U = 3 eV on Cu)", "starting_structure": "a calculated one from the Materials Project"}, "ground_state": {"method": "r²SCAN+U+rVV10", "program": "dft", "energy_above_hull_meV_per_atom": 0, "magnetic_order": "antiferromagnetic"}, "notes_on_the_results": {"notes": ["By Löwdin's projections, Cu's d orbitals hold 9.56 electrons, and dxy + dx²−y² − (dxz + dyz)/2 − dz² is −0.38, with z along the axis of Vzz. These counts move charge from anions to cations, so they compare only between sites with like neighbours, and to about 0.03 electron. A positive imbalance makes Vzz more positive, but uneven p orbitals, which aren't counted, often outweigh it.", "Where the asymmetry is near 1, Vzz's sign and axis say little.", "The remaining notes are on the crystal's structure and ground state.", "The electrons with a U may settle in several states, and this is the lowest that a search found in this cell."]}, "run_times": {"this_property": ["r²SCAN+U+rVV10 single point with electric field gradients (38 atoms, 36 k-points, spin-polarised): 2.3 min on 16 vCPUs (Intel Xeon).", "r²SCAN+U+rVV10 single point (38 atoms, 36 k-points, spin-polarised): 3.6 min on 16 vCPUs (Intel Xeon).", "Together these used 95 vCPU-minutes."]}}